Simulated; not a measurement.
{"formula": "FeSe2", "space_group": "Pnnm", "property": "the elastic constants, and the bulk, shear and Young's moduli", "method": {"name": "small strains, starting from the crystal as relaxed in rev-vdW-DF2", "program": "VASP 6.6.1", "run_in": "rev-vdW-DF2", "as_run": ["VASP strained the relaxed crystal, in rev-vdW-DF2."], "in_general": "The cell is strained slightly along each independent direction, its atoms are relaxed, and the elastic constants are read from the stresses, in the ground state's own method and magnetic order. The moduli are Hill's means for a dense polycrystal at 0 K. They say how a perfect crystal gives at first, and nothing of when it yields or breaks. Our DFT code, VASP or ABINIT gives the forces and stresses, and our own scripts fit the constants to them. Outside our DFT code they also relax the atoms, and they correct VASP's stress for its cutoff."}, "notes": ["VASP strained the relaxed crystal, in rev-vdW-DF2."], "values": {"bulk_modulus_in_GPa": 126, "shear_modulus_in_GPa": 95, "Young's_modulus_in_GPa": 228}, "structure": {"cell": {"a": 4.791, "b": 5.761, "c": 3.578}, "sites": [["Fe", "2a", 0, 0, 0], ["Se", "4g", 0.2182, 0.3665, 0]], "relaxed_in": "rev-vdW-DF2", "starting_structure": "a measured one from the Crystallography Open Database"}, "notes_on_the_results": {"notes": ["Elastic constants in GPa (atoms relaxed under strains of about 1%, x along a and y in the plane of a and b): C₁₁ = 225, C₁₂ = 48.0, C₁₃ = 89.9, C₂₂ = 301, C₂₃ = 45.2, C₃₃ = 241, C₄₄ = 71.8, C₅₅ = 106, C₆₆ = 118.", "A polycrystal, by Hill's mean: bulk modulus 126 GPa, shear modulus 95.2 GPa, Young's modulus 228 GPa, Poisson's ratio 0.20."]}, "run_times": {"this_calculation": ["The learned potential PET-OMat, finite-difference Hessian to precondition DFT's relaxation, 6 runs (6 atoms): 7 to 9 s each on 4 vCPUs (Intel Xeon), summing to 44 s.", "VASP, rev-vdW-DF2 relaxation in a fixed cell for the elastic constants, 6 runs (6 atoms, 3,192 k-points): from 8.3 min (2 steps) to 13 min (3 steps) on 16 vCPUs, summing to 71 min.", "Together these used 19 vCPU-hours."]}}